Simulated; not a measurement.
{"material": "amorphous SiO₂/largely crystalline HfO₂ with an oxide layer of 75% Al and 25% Ho", "family": "dipole layers between amorphous silica and largely crystalline hafnia", "design": {"dopant": "Al", "codopant": "Ho", "share": 25}, "added_cations_1e14_per_cm2": {"Al": 5.44, "Ho": 1.81}, "method": "Learned potentials made this structure. NEP89 quenched the two films, and PET-MAD relaxed them, and then, with every mass set to 25 u, melted the middle of the stack at 5000 K, held it at 3200 K for 4.5 ps, cooled it to 1400 K in 9 ps and then to 100 K, and relaxed it. r²SCAN in our DFT code at 500 eV (PAW, Γ point, dipole correction) then relaxed it for up to 12 steps, towards 0.12 eV/Å. Atoms tagged 0 stayed where the potentials put them, and those tagged 2 moved as one body. The undoped stacks' and crystalline oxides' values were calculated beforehand in our DFT code, with the same PAW files. A threshold shift is the vacuum step of a blank, which is the same stack with a layer of HfO₂, less this stack's. The learned potential is poor for open 4f shells, so it melted Y in place of Ho, and only the DFT relaxation tells the two apart. There Ho is trivalent, with its 4f electrons held in the core, so their levels are left out of the gap.", "check_against_measurements": "This method missed its check: for six elements, differences between mean shifts were 0.32 V off, where 0.25 was allowed and predicting no change gives 0.44. That supports a large change's direction, and not its size. The other quantities are unchecked. Measured with Al alone, in other stacks: +40 mV for each 10¹⁴/cm² (Suarez-Segovia et al., IEEE Electron Device Letters), and +0.12 V for 0.56 nm of its oxide (Zheng et al., IEEE Transactions on Electron Devices, 2022). No measured shift was compared for Ho.", "limits": "There is no silicon channel, gate metal or fixed charge, and the layer was put at the interface by hand. The potentials have no explicit long-range electrostatics. PET-MAD's energies favour large dipoles more than r²SCAN's do, so it probably exaggerates differences between layers. The slab's free faces can set its gap. The melt's height is fixed by an assumed volume for each oxide, which the added thickness mostly repeats.", "note": "This is one small glass. Its step scatters from glass to glass by 0.6 to 1.2 V, depending on the layer, so only the mean of many is a prediction. A state's shares are as our DFT code divides it among the atoms, and another division would give other shares.", "caution": "Some of these results are doubtful; see the notes after them.", "zero_of_the_shifts": "The blank only adds HfO₂ to HfO₂, which should shift nothing, yet its vacuum step lies 0.26 ± 0.05 V from that of the stack with no layer, for an unknown cause. So the zero of these shifts is unsure by about that much, and those from the blank were mostly more negative than the measured ones.", "threshold_shift_of_all_cells_V": {"mean": 0.084, "standard_error": 0.072, "cells": 127, "mean_from_the_stack_with_no_layer": 0.348}, "r2SCAN": {"vacuum_step_hafnia_less_silica_eV": 0.391, "slab_gap_eV": 3.601, "highest_filled_state_shares": {"O": 0.95, "Si": 0.0, "Hf": 0.05, "Al": 0.0, "Ho": 0.0}, "lowest_empty_state_shares": {"O": 0.66, "Si": 0.31, "Hf": 0.01, "Al": 0.0, "Ho": 0.01}, "threshold_shift_V": -2.093, "largest_force_left_eV_per_angstrom": 0.074, "dopants": {"Al": {"effective_coordination_number": 3.93, "oxygen_bond_angstrom": 1.758, "share_of_its_oxygens_on_Si": 0.26, "share_of_its_oxygens_on_Hf": 0.58}, "Ho": {"effective_coordination_number": 5.16, "oxygen_bond_angstrom": 2.293, "share_of_its_oxygens_on_Si": 0.42, "share_of_its_oxygens_on_Hf": 0.58}}, "Si_O_Si_bridges": 42, "oxygens_on_one_Si": 11, "O_O_bonds": 0}, "structure_from_the_learned_potentials": {"cell_angstrom": [10.5, 10.5, 28.0], "elements": "O O O O O Si Si Si Si O Si Si O O O O O O O O Si Si O O Si Si O O O O Si O O Si Si O O Si O O Si Si Si Si O Si O O O O O O Si Si O O O Si O O O O O Si O O O O O Si O O Hf O Hf Hf Hf Hf O O O O O O O O O O O Hf O O O O O O O O O O O O O O Hf Hf Hf O O O O O Hf Hf Hf O O O O O Hf Hf Hf Hf Hf Hf O Hf O Hf Hf O O O O O Hf Hf O O Hf O O O Al O O Al Al O O Al O O O O O O Al Ho O O Al Ho", "tags": "01101001111001001110010101100011110000111111101110000111000000000011100122111121112121122122212112121221121221212121121212212222112211112122211211111111111111111111", "positions_angstrom": [[1.5, 6.109, 8.4], [4.024, 6.743, 18.902], [0.195, 10.104, 11.606], [9.453, 1.032, 5.073], [9.667, 6.173, 9.657], [4.208, 8.184, 6.078], [9.647, 2.476, 5.868], [9.623, 4.821, 10.512], [0.464, 8.526, 11.302], [3.833, 9.282, 10.308], [6.968, 3.946, 9.288], [3.072, 6.487, 8.266], [7.533, 4.379, 7.769], [0.57, 4.314, 14.399], [8.498, 3.562, 5.454], [2.8, 2.696, 7.392], [2.067, 1.635, 9.573], [9.973, 4.965, 12.075], [1.949, 0.878, 15.043], [9.347, 2.106, 7.431], [7.524, 4.675, 6.183], [9.654, 4.624, 13.649], [7.769, 8.031, 7.512], [2.784, 3.907, 10.526], [6.704, 9.218, 7.541], [0.17, 7.012, 8.752], [4.379, 7.829, 12.567], [3.265, 4.152, 5.308], [8.193, 6.123, 5.798], [9.105, 8.671, 5.272], [1.444, 2.926, 10.352], [6.409, 2.458, 12.455], [9.555, 0.628, 9.482], [6.913, 1.637, 11.177], [9.963, 10.041, 5.584], [0.976, 9.902, 5.065], [5.645, 8.907, 6.356], [2.952, 1.328, 8.256], [5.865, 0.414, 10.864], [0.256, 3.875, 9.776], [3.475, 1.262, 15.268], [3.534, 8.003, 11.254], [9.92, 0.889, 11.021], [4.156, 4.831, 10.627], [8.061, 4.442, 10.374], [2.338, 2.895, 5.835], [0.878, 7.056, 14.891], [3.664, 6.477, 9.993], [5.437, 4.484, 9.662], [3.351, 7.867, 7.431], [0.69, 3.065, 5.703], [9.98, 10.101, 7.206], [4.397, 5.188, 5.946], [5.024, 10.213, 9.685], [5.941, 9.117, 8.949], [4.572, 4.883, 12.156], [5.934, 4.643, 5.743], [2.359, 10.478, 5.68], [3.961, 5.355, 7.514], [3.424, 9.337, 5.258], [2.252, 0.192, 7.312], [2.692, 1.472, 5.085], [4.458, 0.77, 8.52], [8.807, 7.499, 6.405], [10.143, 7.243, 7.268], [4.354, 6.725, 5.331], [0.4, 8.33, 9.666], [8.482, 8.343, 14.632], [6.941, 2.359, 9.677], [9.003, 0.622, 7.988], [7.481, 0.161, 7.558], [1.982, 8.031, 11.625], [3.909, 5.021, 22.506], [5.059, 3.27, 22.931], [8.177, 8.566, 18.639], [5.558, 3.31, 17.543], [5.642, 6.56, 17.521], [0.549, 10.076, 17.37], [10.309, 3.28, 22.935], [6.654, 1.606, 17.304], [1.513, 6.728, 19.152], [1.538, 3.394, 19.287], [2.617, 3.278, 22.882], [6.181, 3.503, 15.007], [5.38, 5.021, 21.117], [10.031, 7.755, 12.324], [9.165, 6.858, 19.441], [5.378, 8.523, 21.115], [10.306, 10.279, 22.93], [5.467, 10.4, 17.147], [7.864, 10.277, 22.881], [7.906, 8.527, 20.923], [5.38, 1.524, 21.112], [4.382, 4.978, 17.135], [2.614, 10.274, 22.878], [1.616, 10.194, 19.289], [4.774, 8.395, 17.074], [2.658, 1.53, 20.923], [9.323, 0.006, 18.569], [2.656, 8.528, 20.918], [3.285, 5.716, 14.711], [5.056, 10.273, 22.928], [5.054, 6.771, 22.93], [0.49, 2.096, 11.46], [2.924, 5.013, 18.689], [1.244, 10.279, 21.405], [2.809, 1.549, 18.813], [7.907, 5.025, 20.926], [10.305, 6.776, 22.931], [5.885, 6.72, 15.179], [7.862, 6.78, 22.881], [9.192, 3.199, 18.961], [6.498, 3.274, 21.405], [8.006, 1.484, 18.842], [1.248, 3.28, 21.407], [2.115, 8.83, 17.084], [6.656, 6.774, 19.284], [7.909, 1.529, 20.924], [4.018, 1.735, 16.815], [7.866, 3.277, 22.882], [0.21, 3.428, 17.629], [3.907, 8.522, 22.504], [9.157, 8.526, 22.509], [8.175, 5.105, 18.852], [6.494, 6.773, 21.406], [9.16, 5.026, 22.51], [2.613, 6.778, 22.874], [3.912, 1.523, 22.506], [1.741, 4.804, 16.949], [4.6, 4.308, 14.092], [6.495, 10.275, 21.405], [0.128, 8.528, 21.119], [9.632, 2.543, 16.312], [6.681, 3.262, 19.301], [10.038, 10.285, 15.64], [4.031, 3.228, 18.932], [9.161, 1.528, 22.51], [3.095, 8.584, 18.761], [0.13, 1.532, 21.119], [2.658, 5.023, 20.921], [1.243, 6.777, 21.402], [6.793, 10.208, 19.23], [6.882, 4.819, 17.331], [0.128, 5.027, 21.117], [1.601, 5.509, 15.278], [8.874, 5.927, 14.327], [7.288, 9.626, 16.735], [7.636, 6.934, 15.349], [10.49, 6.793, 18.288], [4.476, 10.402, 15.22], [1.282, 1.561, 17.539], [8.328, 9.971, 15.367], [8.439, 1.159, 11.619], [7.67, 7.161, 17.096], [3.721, 2.586, 14.308], [9.831, 5.303, 17.6], [4.117, 10.398, 18.712], [7.934, 0.911, 14.48], [9.934, 7.474, 14.033], [4.082, 7.929, 14.794], [8.814, 3.269, 13.704], [10.01, 8.324, 17.616], [7.263, 2.458, 14.032], [10.392, 1.689, 14.61]]}, "structure_after_r2SCAN": {"cell_angstrom": [10.5, 10.5, 28.0], "elements": "O O O O O Si Si Si Si O Si Si O O O O O O O O Si Si O O Si Si O O O O Si O O Si Si O O Si O O Si Si Si Si O Si O O O O O O Si Si O O O Si O O O O O Si O O O O O Si O O Hf O Hf Hf Hf Hf O O O O O O O O O O O Hf O O O O O O O O O O O O O O Hf Hf Hf O O O O O Hf Hf Hf O O O O O Hf Hf Hf Hf Hf Hf O Hf O Hf Hf O O O O O Hf Hf O O Hf O O O Al O O Al Al O O Al O O O O O O Al Ho O O Al Ho", "tags": "01101001111001001110010101100011110000111111101110000111000000000011100122111121112121122122212112121221121221212121121212212222112211112122211211111111111111111111", "positions_angstrom": [[1.5, 6.109, 8.4], [3.864, 6.676, 18.268], [0.203, 10.13, 11.561], [9.453, 1.032, 5.073], [9.668, 6.162, 9.601], [4.208, 8.184, 6.078], [9.647, 2.476, 5.868], [9.636, 4.78, 10.401], [0.438, 8.57, 11.164], [3.736, 9.298, 10.196], [6.947, 3.919, 9.26], [3.072, 6.487, 8.266], [7.533, 4.379, 7.769], [0.228, 4.195, 14.361], [8.498, 3.562, 5.454], [2.8, 2.696, 7.392], [2.086, 1.64, 9.578], [10.019, 4.885, 11.958], [1.745, 0.963, 14.397], [9.347, 2.106, 7.431], [7.524, 4.675, 6.183], [9.425, 4.57, 13.448], [7.769, 8.031, 7.512], [2.782, 3.933, 10.505], [6.704, 9.218, 7.541], [0.184, 7.016, 8.731], [4.328, 7.964, 12.471], [3.265, 4.152, 5.308], [8.193, 6.123, 5.798], [9.105, 8.671, 5.272], [1.458, 2.943, 10.331], [6.279, 2.5, 12.167], [9.624, 0.608, 9.438], [6.894, 1.603, 11.023], [9.963, 10.041, 5.584], [0.976, 9.902, 5.065], [5.645, 8.907, 6.356], [2.952, 1.328, 8.256], [5.911, 0.322, 10.778], [0.276, 3.847, 9.663], [3.256, 1.368, 14.749], [3.474, 8.031, 11.175], [9.934, 0.914, 10.97], [4.159, 4.85, 10.626], [8.078, 4.378, 10.319], [2.338, 2.895, 5.835], [0.451, 7.009, 14.558], [3.65, 6.501, 9.945], [5.435, 4.476, 9.656], [3.351, 7.867, 7.431], [0.69, 3.065, 5.703], [9.98, 10.101, 7.206], [4.397, 5.188, 5.946], [4.992, 10.169, 9.644], [5.898, 9.06, 8.911], [4.547, 5.039, 12.129], [5.934, 4.643, 5.743], [2.359, 10.478, 5.68], [3.961, 5.355, 7.514], [3.424, 9.337, 5.258], [2.252, 0.192, 7.312], [2.692, 1.472, 5.085], [4.458, 0.77, 8.52], [8.807, 7.499, 6.405], [10.143, 7.243, 7.268], [4.354, 6.725, 5.331], [0.438, 8.386, 9.536], [8.09, 8.311, 14.017], [6.929, 2.311, 9.516], [9.003, 0.622, 7.988], [7.481, 0.161, 7.558], [1.919, 8.028, 11.569], [3.754, 4.989, 21.87], [4.904, 3.238, 22.294], [7.994, 8.54, 18.046], [5.429, 3.251, 16.965], [5.47, 6.509, 16.933], [0.348, 9.988, 16.8], [10.154, 3.248, 22.298], [6.477, 1.556, 16.704], [1.35, 6.737, 18.518], [1.378, 3.318, 18.661], [2.462, 3.245, 22.245], [5.958, 3.435, 14.783], [5.225, 4.989, 20.48], [9.862, 7.738, 11.951], [9.015, 6.814, 18.816], [5.224, 8.491, 20.478], [10.151, 10.246, 22.293], [5.326, 10.388, 16.674], [7.709, 10.245, 22.244], [7.751, 8.495, 20.286], [5.225, 1.492, 20.475], [4.202, 4.884, 16.396], [2.459, 10.242, 22.241], [1.45, 10.123, 18.611], [4.61, 8.38, 16.503], [2.503, 1.497, 20.286], [9.184, -0.102, 18.036], [2.502, 8.496, 20.281], [2.887, 5.986, 14.334], [4.901, 10.241, 22.291], [4.899, 6.739, 22.293], [0.474, 2.131, 11.424], [2.784, 4.954, 18.129], [1.09, 10.247, 20.768], [2.64, 1.522, 18.175], [7.752, 4.993, 20.289], [10.15, 6.744, 22.294], [5.579, 6.486, 14.682], [7.708, 6.748, 22.244], [9.12, 3.251, 18.544], [6.343, 3.241, 20.768], [7.977, 1.518, 18.118], [1.093, 3.248, 20.77], [2.016, 8.795, 16.372], [6.502, 6.784, 18.67], [7.754, 1.497, 20.287], [3.794, 1.696, 16.342], [7.711, 3.245, 22.245], [0.01, 3.385, 17.122], [3.752, 8.49, 21.867], [9.002, 8.494, 21.872], [8.025, 5.082, 18.275], [6.339, 6.741, 20.769], [9.005, 4.994, 21.873], [2.458, 6.746, 22.237], [3.757, 1.491, 21.869], [1.57, 4.794, 16.512], [4.414, 4.64, 14.128], [6.34, 10.242, 20.768], [-0.026, 8.496, 20.482], [9.176, 2.174, 16.23], [6.593, 3.193, 18.665], [9.841, 10.142, 15.021], [3.883, 3.219, 18.361], [9.006, 1.496, 21.873], [2.928, 8.53, 18.153], [-0.025, 1.5, 20.482], [2.503, 4.991, 20.284], [1.088, 6.745, 20.765], [6.619, 10.196, 18.582], [6.685, 4.821, 16.818], [-0.026, 4.995, 20.48], [1.301, 5.548, 14.928], [8.563, 5.895, 13.883], [7.125, 9.585, 16.212], [7.292, 6.894, 14.756], [10.319, 6.735, 17.658], [4.23, 10.476, 14.696], [1.092, 1.524, 16.875], [8.096, 9.898, 14.818], [8.431, 1.195, 11.485], [7.437, 7.159, 16.468], [3.522, 2.826, 14.023], [9.637, 5.247, 16.96], [3.934, 10.337, 18.179], [7.711, 0.893, 14.077], [9.6, 7.459, 13.623], [3.531, 8.186, 14.559], [8.574, 3.238, 13.493], [9.841, 8.256, 16.984], [6.999, 2.448, 13.779], [10.109, 1.658, 14.343]]}, "notes_on_the_results": {"known_limit": "Where our DFT code holds a lanthanide's 4f shell in the core, it uses pslibrary's PAW files with an added f projector. That projector was set by agreement with VASP, so a repeat in VASP isn't wholly independent. "}, "run_times": ["melt and quench of 2 cells with the learned potential PET-MAD, 64 runs (164 atoms): 3,241 to 6,886 s each on 4 vCPUs (AMD EPYC, Intel Xeon).", "r²SCAN relaxation in our DFT code, 128 runs (164 atoms): 120 to 968 s each on 16 vCPUs (AMD EPYC, Intel Xeon).", "HSE06 single point in our DFT code, 4 runs (164 atoms): 566 to 756 s each on 16 vCPUs (AMD EPYC, Intel Xeon)."]}